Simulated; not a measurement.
{"formula": "BaRh5As3", "space_group": "Cmcm", "property": "relaxed structure and formation energy", "method": {"name": "r²SCAN", "program": "dft", "known_error": "On compounds other than oxides and halides in our tests, it missed measured formation enthalpies by 0.06 eV per atom and volumes by 1.6% on average. Its competing phases and elements may have used any of our builds. Put on one zero, their energies agreed within 0.13 meV per atom in nine of ten, but about one magnetic run in fifty ended in another state."}, "notes": ["A learned potential took the relaxation's first steps, and DFT finished it. No distortion of lower symmetry was looked for, except any that an order of spins or orbitals brings, so the crystal may be unstable against one.", "The hull is built from a list of measured and predicted phases of these elements, in the same method. Most of those were relaxed by a learned potential and then loosely by DFT, which in a few left the potential's cell as it was.", "In our tests the cohesive energies of 22 transition metals missed by 0.4 eV per atom on average, and a compound carries its elements' errors in proportion.", "The states at the Fermi level are averaged over about 0.1 eV.", "A label such as Rh1 counts that element's sites, in the structure's order.", "The formation energy is relative to bcc Ba, fcc Rh and black As (not its usual form).", "Our list of phases has no other structure of this formula, so none was compared."], "values": {"formation_energy_eV_per_atom": -0.682, "energy_above_hull_meV_per_atom": 14, "cohesive_energy_eV_per_atom": 4.89, "band_gap_eV": 0.0, "states_at_fermi_level_per_eV_per_atom": 0.45, "unenhanced_sommerfeld_coefficient_mJ_per_K2_per_mol_of_atoms": 1.06, "density_g_per_cm3": 9.09, "volume_Å3_per_atom": 17.8, "magnetic_order": "none", "dimensions_of_bonding": 3, "is_polar": false, "nearest_neighbours_Å": {"Rh–As": 2.35, "Ba–As": 3.37}, "neighbours": {"Ba": "7 As (4 at 3.37, 1 at 3.41 and 2 at 3.55 Å) and 4 Rh at 3.50 Å", "Rh1": "4 As at 2.54 Å and 6 Rh (2 at 2.69 and 4 at 2.77 Å)", "Rh2": "4 As (1 at 2.35, 1 at 2.59 and 2 at 2.65 Å) and 5 Rh (1 at 2.69, 2 at 2.83 and 2 at 2.92 Å) [RhAs₄ tetrahedron, uneven bonds, angles 98 to 126°]", "Rh3": "4 As (1 at 2.39, 2 at 2.51 and 1 at 2.55 Å) and 5 Rh (2 at 2.77, 1 at 2.79 and 2 at 2.83 Å)", "As1": "6 Rh (4 at 2.51 and 2 at 2.59 Å) and 3 Ba (1 at 3.41 and 2 at 3.55 Å)", "As2": "7 Rh at 2.35 to 2.65 Å and 2 Ba at 3.37 Å"}, "shortest_distances_of_other_pairs_Å": {"Ba–Ba": 3.99}, "lowest_mixture_of_other_formulas": [{"formula": "BaRh2As2", "space_group": "I4/mmm", "share_of_atoms": 0.556, "formation_energy_eV_per_atom": -0.937, "structure_is_from": "the Materials Project"}, {"formula": "Rh2As", "space_group": "Fm-3m", "share_of_atoms": 0.333, "formation_energy_eV_per_atom": -0.525, "structure_is_from": "the Materials Project"}, {"formula": "Rh", "share_of_atoms": 0.111}], "energy_above_that_mixture_meV_per_atom": 14}, "structure": {"cell": {"a": 3.995, "b": 12.687, "c": 12.641}, "sites": [["Ba", "4c", 0, 0.1637, 0.25], ["Rh", "4a", 0, 0, 0], ["Rh", "8f", 0, 0.2004, 0.5683], ["Rh", "8f", 0, 0.4413, 0.1396], ["As", "4c", 0, 0.8947, 0.25], ["As", "8f", 0, 0.3838, 0.5407]], "relaxed_in": "r²SCAN", "before_relaxation": {"source": "a calculated one from the Alexandria database", "space_group": "Cmcm", "cell": {"a": 4.031, "b": 12.809, "c": 12.748}, "sites": [["Ba", "4c", 0, 0.1631, 0.25], ["Rh", "4a", 0, 0, 0], ["Rh", "8f", 0, 0.2007, 0.5685], ["Rh", "8f", 0, 0.4409, 0.1402], ["As", "4c", 0, 0.8946, 0.25], ["As", "8f", 0, 0.3839, 0.5407]]}}, "notes_on_the_results": {"notes": ["Through its 7 As, Ba shares faces with 2 Ba, edges with 14 Rh, and corners with 4 Ba and 18 Rh. Through its 4 As, Rh1 shares edges with 2 Ba and 8 Rh, and corners with 4 Ba and 8 Rh (Rh–As–Rh 127 to 136°). Through its 4 As, Rh2 shares edges with 3 Ba and 5 Rh, and corners with 3 Ba and 13 Rh (Rh–As–Rh 98 to 142°). Through its 4 As, Rh3 shares edges with 3 Ba and 6 Rh, and corners with 4 Ba and 10 Rh (Rh–As–Rh 106 to 153°).", "The relaxed crystal is itself among the listed phases, one from Alexandria.", "No lower state came from starting with parallel spins."]}, "run_times": {"relaxation_and_ground_state": ["The learned potential PET-MAD, first guess at the structure, which DFT may not use (18 atoms): 13 s on 4 vCPUs (Intel Xeon).", "r²SCAN single point, 5 runs (18 atoms): from 16 s (96 k-points, light settings) to 1.9 min (324 k-points) on 4 vCPUs, summing to 3.3 min.", "r²SCAN relaxation (18 atoms, 180 k-points, 6 steps): 4 s on one H100 GPU.", "r²SCAN single point with band energies (18 atoms, 180 k-points, bands at 124 k-points): 1.8 min on 4 vCPUs (Intel Xeon 6975P-C).", "Together these used 21 vCPU-minutes and 4 s of an H100."]}}